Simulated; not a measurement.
{"formula": "Cr4GaGeN2", "space_group": "P-6m2", "property": "relaxed structure and formation energy", "method": {"name": "r²SCAN", "program": "dft", "known_error": "On magnetic metals in our tests, it missed measured formation enthalpies by 0.08 eV per atom and volumes by 2% on average. Its competing phases and elements may have used any of our builds. Put on one zero, their energies agreed within 0.13 meV per atom in nine of ten, but about one magnetic run in fifty ended in another state."}, "notes": ["A learned potential took the relaxation's first steps, and DFT finished it. No distortion of lower symmetry was looked for, except any that an order of spins or orbitals brings, so the crystal may be unstable against one.", "The hull is built from a list of measured and predicted phases of these elements, in the same method. Most of those were relaxed by a learned potential and then loosely by DFT, which in a few left the potential's cell as it was.", "In our tests the cohesive energies of 22 transition metals missed by 0.4 eV per atom on average, and a compound carries its elements' errors in proportion.", "The states at the Fermi level are averaged over about 0.1 eV.", "A label such as Cr1 counts that element's sites, in the structure's order.", "Our list of phases has no other structure of this formula, so none was compared.", "r²SCAN can give a metal moments that are too large, or that the real one lacks, and can choose the wrong order."], "structure": {"cell": {"a": 2.921, "c": 12.69}, "sites": [["Cr", "2g", 0, 0, 0.3451], ["Cr", "2h", "1/3", "2/3", 0.1633], ["Ga", "1a", 0, 0, 0], ["Ge", "1d", "1/3", "2/3", 0.5], ["N", "2i", "2/3", "1/3", 0.2503]], "relaxed_in": "r²SCAN", "before_relaxation": {"source": "a calculated one, made by putting other elements into a structure from the Materials Project or the Crystallography Open Database and relaxing it with the learned potential PET-OMat", "space_group": "P-6m2", "cell": {"a": 2.973, "c": 11.843}, "sites": [["Cr", "2g", 0, 0, 0.3345], ["Cr", "2h", "1/3", "2/3", 0.1722], ["Ga", "1a", 0, 0, 0], ["Ge", "1d", "1/3", "2/3", 0.5], ["N", "2i", "2/3", "1/3", 0.2516]]}}, "values": {"formation_energy_eV_per_atom": -0.405, "energy_above_hull_meV_per_atom": 65, "cohesive_energy_eV_per_atom": 4.19, "band_gap_eV": 0.0, "states_at_fermi_level_per_eV_per_atom": 0.53, "unenhanced_sommerfeld_coefficient_mJ_per_K2_per_mol_of_atoms": 1.24, "density_g_per_cm3": 6.7, "volume_Å3_per_atom": 11.72, "magnetic_order": "antiferromagnetic", "kind_of_order_is_decided_in_this_method": true, "net_moment_μB_per_formula_unit": 0.0, "dimensions_of_bonding": 3, "is_polar": false, "nearest_neighbours_Å": {"Cr–N": 2.02, "Cr–Ge": 2.59, "Cr–Ga": 2.67}, "neighbours": {"Cr1": "3 N at 2.07 Å, 3 Ge at 2.59 Å and 9 Cr (3 at 2.86 and 6 at 2.92 Å)", "Cr2": "3 N at 2.02 Å, 3 Ga at 2.67 Å and 9 Cr (3 at 2.86 and 6 at 2.92 Å)", "Ga": "6 Cr at 2.67 Å and 6 Ga at 2.92 Å [anticuboctahedron]", "Ge": "6 Cr at 2.59 Å and 6 Ge at 2.92 Å [anticuboctahedron]", "N": "6 Cr (3 at 2.02 and 3 at 2.07 Å) [NCr₆ octahedron]"}, "lowest_mixture_of_other_formulas": [{"formula": "CrN", "space_group": "Fm-3m", "share_of_atoms": 0.5, "formation_energy_eV_per_atom": -0.862, "structure_is_from": "the Materials Project"}, {"formula": "Cr5GaGe2", "space_group": "I4/mcm", "share_of_atoms": 0.25, "formation_energy_eV_per_atom": -0.06, "structure_is_from": "our own calculations"}, {"formula": "CrGa", "space_group": "P4/mmm", "share_of_atoms": 0.188, "formation_energy_eV_per_atom": -0.126, "structure_is_by_analogy": true}, {"formula": "Ge", "share_of_atoms": 0.062}], "energy_above_that_mixture_meV_per_atom": 65}, "notes_on_the_results": {"notes": ["Through its 3 N, each Cr shares edges with 3 Cr, and corners with 9 Cr (Cr–N–Cr 90 to 178°). That count leaves out Ga and Ge.", "The formation energy is relative to antiferromagnetic bcc Cr, α-Ga, diamond Ge and N₂ molecules.", "In its magnetic order, a distortion strains the crystal by up to 2.7% and shifts atoms by up to 0.09 Å, which is averaged out in the structure that is given. Before that averaging, Cr2 has 3 N (2 at 1.99 and 1 at 2.07 Å); Cr1 has 3 N (1 at 2.04 and 2 at 2.09 Å)."]}, "run_times": {"relaxation_and_ground_state": ["r²SCAN single point, 14 runs: from 10 s (8 atoms, 676 k-points, light settings) to 33 s (16 atoms, 338 k-points, spin-polarised, light settings) on 4 vCPUs (AMD EPYC), summing to 5.1 min.", "r²SCAN single point, 10 runs (16 atoms, spin-polarised): from 13 s (392 k-points, light settings) to 22 s (468 k-points) on 16 vCPUs (AMD EPYC), summing to 2.8 min.", "r²SCAN relaxation, 9 runs (spin-polarised): from 8 s (8 atoms, 507 k-points, 4 steps) to 81 s (16 atoms, 240 k-points, 7 steps) on 16 vCPUs (AMD EPYC), summing to 4.3 min.", "r²SCAN single point with band energies (16 atoms, 468 k-points, bands at 225 k-points, spin-polarised): 43 s on 16 vCPUs (AMD EPYC).", "Together these used 2.4 vCPU-hours."]}}